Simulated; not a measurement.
{"formula": "BaLa2H8", "space_group": "Immm", "property": "refractive index and optical absorption", "method": {"name": "r²SCAN by independent particles, moved to HSE06's gap, without excitons, local fields, phonons or spin–orbit coupling", "program": "dft", "known_error": "In our tests on 54 crystals with direct gaps over 1.2 eV, it missed the refractive index measured below the gap by 3% on average, while Abbe numbers were about a quarter too high, and absorption near the edge was often only half the measured."}, "notes": ["r²SCAN misplaces the f levels of La, so the transitions from or to them are unreliable.", "The onsets share the error of HSE06's gap. In our tests on 150 semiconductors to which it gave 1 to 4 eV, HSE06 missed the measured gap by 0.3 eV on average, and was up to about 1 eV too narrow in ionic ones.", "Coordinates of k are in the reciprocal axes of the conventional cell.", "The remaining notes are on the crystal's structure and ground state.", "The gap in r²SCAN is typically 20 to 30% too narrow, by our tests."], "caution": "Some of these results are doubtful; see the notes after them.", "values": {"refractive_index_at_long_wavelengths": 2.38, "electronic_permittivity": 5.66, "refractive_index_at_589_nm": 2.59, "refractive_index_at_589_nm_by_polarisation": {"along a": 2.57, "along b": 2.67, "along c": 2.52}, "birefringence_at_long_wavelengths": 0.083, "birefringence_at_589_nm": 0.154, "abbe_number": null, "onset_of_direct_absorption_at_1_per_μm_eV": 2.94, "onset_above_band_gap_eV": 0.6, "onset_of_direct_absorption_at_10_per_μm_eV": 3.13, "direct_absorption_at_589_nm_per_μm": 0, "efficiency_of_an_ideal_solar_cell_0.5_μm_thick_by_direct_absorption_percent": 4.1}, "structure": {"cell": {"a": 4.014, "b": 5.908, "c": 12.131}, "sites": [["Ba", "2a", 0, 0, 0], ["La", "4i", 0, 0, 0.3192], ["H", "4h", 0, 0.1957, 0.5], ["H", "4j", 0.5, 0, 0.1769], ["H", "8l", 0, 0.2806, 0.1647]], "relaxed_in": "r²SCAN", "starting_structure": "a calculated one from the Alexandria database"}, "ground_state": {"method": "r²SCAN", "program": "dft", "energy_above_hull_meV_per_atom": 7, "magnetic_order": "none"}, "notes_on_the_results": {"notes": ["Every transition is moved up by 0.34 eV, which makes the least direct gap 2.94 eV, as in HSE06. The band gap in HSE06 is 2.34 eV, and without phonons nothing is absorbed between the two.", "The transition across r²SCAN's least direct gap, at a point near k = (0, 0.29, 0.79), is allowed: its Kane energy 2|p|²/m is 2.54 eV, as a mean over polarisations (0.00 along a, 7.3 along b and 0.29 along c).", "Some polarisation reaches 1 per μm at 2.94 eV, and at 3.12 eV all of them do, a spread of 0.18 eV. By axis, it is first reached at 3.12 eV along a, 2.94 eV along b and 3.02 eV along c.", "Up to 10 eV, the mean ε₂, smoothed by 0.1 eV, has peaks of 7.3 at 3.5 eV and 6.5 at 4.8 eV.", "The mean index rises by 0.2158 from 656 to 486 nm, for an Abbe number of 7.4, which doesn't count, since with phonons the crystal would absorb some of that light across its indirect gap.", "Sunlight (AM1.5G) offers 8.3 mA/cm² above the band gap of 2.34 eV, of which a film 500 nm thick on a mirror, with no reflection at its front, absorbs 2.2 by direct transitions. With only the radiative loss of a perfect absorber with that gap, a film's efficiency would be 4.1%. With so indirect a gap a real film also absorbs with a phonon's help, as silicon does, and could be far more efficient."]}, "run_times": {"this_property": ["HSE06 single point with band energies (11 atoms, 72 k-points, bands at 4 k-points): 9 s on 16 vCPUs (AMD EPYC).", "r²SCAN single point with independent-particle optics (11 atoms, 128 k-points, 82 bands, k·p interpolation between the k-points): 40 s on 4 vCPUs (Intel Xeon).", "r²SCAN single point with independent-particle optics (11 atoms, 128 k-points, 1 k-point for the optics, 47 empty bands): 12 s on 4 vCPUs (Intel Xeon).", "Together these used 5.9 vCPU-minutes."]}}